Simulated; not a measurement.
{"formula": "Cu2Ag5", "space_group": "I4/mmm", "property": "electric field gradients and quadrupole couplings", "method": {"name": "r²SCAN", "program": "dft", "known_error": "In our tests on 74 crystals, 83 quadrupole couplings of various elements lay typically 10% from the measured ones, and within 25% four times in five, though small ones can be far off."}, "notes": ["The gradients are for atoms at rest. Vzz is the tensor's principal value of largest size. A coupling is the size of eQVzz/h, for the isotope's tabulated quadrupole moment Q (Stone, IAEA, INDC(NDS)-0833, 2021). A site's number counts its element's sites in the structure's order.", "The remaining notes are on the crystal's structure and ground state.", "Another structure of this formula, one from OQMD in space group I4/mmm too but with its atoms arranged differently, lies 26 meV per atom below the crystal."], "caution": "Some of these results are doubtful; see the notes after them.", "values": {"sites": {"Cu": {"Vzz_1e21_V_per_m2": -0.27, "asymmetry": 0.0, "Vzz_axis": "along c", "isotope": "63Cu", "quadrupole_coupling_size_MHz": 1.42, "highest_NQR_line_MHz": 0.709}, "Ag1": {"Vzz_1e21_V_per_m2": 0.71, "asymmetry": 0.0}, "Ag2": {"Vzz_1e21_V_per_m2": null}, "Ag3": {"Vzz_1e21_V_per_m2": -0.15, "asymmetry": 0.0}}}, "structure": {"cell": {"a": 2.854, "c": 26.869}, "sites": [["Cu", "4e", 0, 0, 0.4339], ["Ag", "2a", 0, 0, 0], ["Ag", "4e", 0, 0, 0.1323], ["Ag", "4e", 0, 0, 0.2892]], "relaxed_in": "r²SCAN", "starting_structure": "a calculated one from the Open Quantum Materials Database"}, "ground_state": {"method": "r²SCAN", "program": "dft", "energy_above_hull_meV_per_atom": 72, "magnetic_order": "none"}, "notes_on_the_results": {"notes": ["In 10²¹ V/m², Vzz comes out as +0.5 (asymmetry 0.00) at Ag2. That isn't given as a value, since it changes much with the k-points.", "At Cu, a coarser mesh of k-points changes the gradient by 11%.", "By Löwdin's projections, Cu's d orbitals hold 9.84 electrons, and dxy + dx²−y² − (dxz + dyz)/2 − dz² is 0.00, with z along the axis of Vzz. These counts move charge from anions to cations, so they compare only between sites with like neighbours, and to about 0.03 electron. A positive imbalance makes Vzz more positive, but uneven p orbitals, which aren't counted, often outweigh it.", "At Ag1 and Ag3, a coarser mesh of k-points may change the gradient by up to a quarter, or by 0.04 × 10²¹ V/m² where it is small."]}, "run_times": {"this_property": ["r²SCAN single point with electric field gradients (7 atoms, 3,872 k-points): 33 s on 16 vCPUs (Intel Xeon).", "r²SCAN single point with electric field gradients (7 atoms, 2,048 k-points): 48 s on 4 vCPUs (Intel Xeon).", "r²SCAN single point (7 atoms, 784 k-points): 18 s on 4 vCPUs (AMD EPYC).", "Together these used 13 vCPU-minutes."]}}